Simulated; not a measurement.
{"formula": "Tl3Ce2NdS6", "space_group": "C2/m", "property": "magnetic ground state among collinear orders", "method": {"name": "r²SCAN+rVV10", "program": "our DFT code", "known_error": "On compounds of Ce, Yb and the actinides in our tests, it told rightly whether a magnet has a net moment or is an antiferromagnet in 29 of 41, and gave moments to 30 of 43 that have no magnetic order. Its competing phases and elements may have used any of our builds. Put on one zero, their energies agreed within 0.13 meV per atom in nine of ten, but about one magnetic run in fifty ended in another state."}, "notes": ["The moments are spins alone, and a site's is that within a sphere whose radius is about 0.4 of its atom's shortest bond.", "Nd is calculated as trivalent, with its 4f electrons held in the core, so their moment and levels are left out. Its PAW file is pslibrary's, regenerated with an added f projector that was set by agreement with VASP.", "r²SCAN leaves the 4f electron of trivalent Ce at the Fermi level, which can make an insulator a metal. A partly filled 4f shell has several states in r²SCAN, and a calculation can end in one that is up to 0.1 eV per atom above the lowest.", "The ground state leaves out spin–orbit coupling, which may narrow or close its gap.", "The moment on Ce is the spin alone, without the orbital moment, which opposes the spin and is usually larger."], "caution": "Some of these results are doubtful; see the notes after them.", "values": {"magnetic_order_without_the_4f_moments_of_Nd": "ferromagnetic", "kind_of_order_is_decided_in_this_method": false, "net_moment_without_the_4f_moments_of_Nd_μB_per_formula_unit": 2.0, "magnetisation_without_the_4f_moments_of_Nd_T": 0.069, "site_moments_without_the_4f_moments_of_Nd_μB": {"Ce": 0.99}, "list_of_orders": [{"order": "spins opposed in all of the Ce–Ce pairs at 4.18 Å and all at 7.78 Å", "energy_meV_per_magnetic_atom": -0.1}, {"order": "spins opposed in none of the Ce–Ce pairs at 4.18 Å and all at 7.78 Å", "energy_meV_per_magnetic_atom": 0.0}, {"order": "parallel spins", "energy_meV_per_magnetic_atom": 0}, {"order": "spins opposed in 2/3 of the Ce–Ce pairs at 4.18 Å and all at 7.78 Å", "energy_meV_per_magnetic_atom": 0.3}]}, "structure": {"cell": {"a": 7.238, "b": 12.537, "c": 7.78, "beta": 108.07}, "sites": [["Tl", "2a", 0, 0, 0], ["Tl", "4g", 0, 0.3334, 0], ["Ce", "4h", 0, 0.1667, 0.5], ["Nd", "2d", 0, 0.5, 0.5], ["S", "4i", 0.2368, 0, 0.707], ["S", "8j", 0.235, 0.3339, 0.7066]], "relaxed_in": "r²SCAN+rVV10", "starting_structure": "a calculated one from the Alexandria database"}, "ground_state": {"method": "r²SCAN+rVV10", "program": "our DFT code", "energy_above_hull_meV_per_atom": 0}, "notes_on_the_results": {"notes": ["By their coarse meshes of k-points, the list's energies can be several meV off.", "The magnetic order is undecided, since the lowest states are too close to rank with confidence. One of them has opposed spins and no net moment, and the values are for another.", "No state is clearly lower than this one, of those found from 14 collinear starts. The list's distances and energies, per Ce, are from rougher runs with fewer k-points, on the structure relaxed from parallel spins. With the full k-points, and relaxed only where that promised a gain, the best other state lies 0.1 meV per Ce lower. That is so slight that parallel spins are shown by convention. The gap depends on the order: in r²SCAN+rVV10 and on the same k-points, another state, with opposed spins and no net moment, has a gap that is 0.13 eV wider. The list leaves out further states, from +0.6 up.", "Its bands and formation energy have no values with spin–orbit coupling, since VASP, which has to add it for this crystal, doesn't find our DFT code's gap, or its lack of one.", "Beside the open 4f shell of trivalent Ce, the gap in r²SCAN+rVV10 usually opens at the 4f levels, and one of this size was typically a third of HSE06's in our tests."]}}